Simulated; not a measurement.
{"formula": "Y11Pd4Al9", "space_group": "Cmmm", "property": "Bader charges", "method": {"name": "r²SCAN, with Bader's analysis of the density", "program": "our DFT code", "known_error": "In our tests on over 100 crystals, our DFT code's and VASP's mean charges of an element differed by 0.01 e in the median, and by about 0.3 e at most, in perchlorates, where our DFT code's match a calculation with all the electrons."}, "notes": ["Sites are numbered by element in the order of the structure's list, and are given only where an element's atoms differ by 0.05 e or more.", "A Bader charge is not an oxidation state: in a salt it's usually smaller, and in an alloy it also counts how the atoms share the space.", "Our own script averages the atoms' charges, and gives any maximum of the density on a bond between two like atoms of a non-metal or metalloid to those atoms.", "Electrons between the atoms, as in an electride, count as an atom's unless the density has a maximum there."], "values": {"mean_charges_e": {"Y": 1.48, "Pd": -1.84, "Al": -0.99}, "charges_of_unlike_sites_e": {"Y1": 1.36, "Y2": 1.63, "Y3": 1.35, "Y4": 1.63, "Y5": 1.43, "Al1": -0.56, "Al2": -1.08, "Al3": -1.01}, "mean_basin_volumes_Å3": {"Y": 17.0, "Pd": 26.4, "Al": 27.8}}, "structure": {"cell": {"a": 14.148, "b": 21.29, "c": 3.601}, "sites": [["Y", "2a", 0, 0, 0], ["Y", "4g", 0.3054, 0, 0], ["Y", "4i", 0, 0.1624, 0], ["Y", "4i", 0, 0.3708, 0], ["Y", "8p", 0.2371, 0.1733, 0], ["Pd", "8q", 0.1554, 0.3976, 0.5], ["Al", "2c", 0.5, 0, 0.5], ["Al", "8q", 0.1007, 0.2659, 0.5], ["Al", "8q", 0.1472, 0.0687, 0.5]], "relaxed_in": "r²SCAN", "starting_structure": "a calculated one from the Alexandria database"}, "ground_state": {"method": "r²SCAN", "program": "our DFT code", "energy_above_hull_meV_per_atom": 13, "magnetic_order": "none"}, "run_times": {"this_property": ["Our DFT code, r²SCAN single point with Bader charges (24 atoms, 168 k-points): 30 s on 16 vCPUs (AMD EPYC)."]}}